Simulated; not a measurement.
{"stack_from_the_bottom_up": "NiSi(010) | about 7.5 N atoms per nm² | NiSi(010)", "subject": "The electrical resistance and the adhesion of a join that holds foreign atoms, such as an etch, a precursor or the air leaves, as at the floor of a via in a chip's wiring.", "series": ["Conductors on both sides of about 7.5 N atoms per nm² (what changes is the conductor)", "N between two crystals of NiSi(010) (what changes is its amount)", "About 7.5 foreign atoms per nm² between two crystals of NiSi(010) (what changes is their element)"], "method": {"structure": "Plane-wave PAW r²SCAN in our DFT code, at 0 K, with a smooth cutoff centred on 510 eV and no spin–orbit coupling. The slab has 116 atoms and 57 Å², with vacuum beyond it and a dipole correction. Its crystals share one plane lattice, at which each bulk was relaxed along the normal. Each lead's outer planes keep that bulk's spacing, and the upper ones move as one block. The rest was relaxed with 14 k-points in the plane and 0.2 eV of Gaussian smearing, without spin.", "search": "The learned potentials PET-MAD-XS and PET-MAD proposed forms, in 765 relaxations and short anneals. Those varied each crystal's translation and twin, the foreign atoms' places, those of a compound's unlike atoms, and the number of each lead's atoms at its face (by whole formula units), which come from or go to its bulk. 4 of 4 independent searches ended within 0.01 J/m² of PET-MAD's lowest. r²SCAN relaxed 12 forms, and the lowest that kept both leads' crystals whole is given, whose start PET-MAD had put 0.04 J/m² over its own. The faces, their orientation and the repeat were chosen, and the foreign atoms were kept at the join and from forming a gas's molecules, so their loss wasn't tried.", "resistance": "Landauer transmission at zero bias between two semi-infinite perfect crystals, from plane-wave PAW DFT in our DFT code, in r²SCAN, PBEsol and LAK (the meta-GGA of Lebeda, Aschebrock and Kümmel), all on one structure. The junction's potential comes from a slab of 212 atoms, with about 15 Å or more of each crystal, k-points that span 38 Å or more, a Gaussian smearing of 0.1 eV and no search for lower electronic states. Each crystal's potential comes from a bulk run of its own. The plane waves fade out smoothly around 510 eV in r²SCAN, 480 eV in PBEsol and 570 eV in LAK. The conductance per area, G, is averaged over the electrons' energies at 300 K, with the atoms at rest, and is summed over 74 inequivalent k-points in r²SCAN, on a fixed mesh of 12×12. With G₁ and G₂ the perfect crystals' ballistic conductances, the specific resistance is 1/G − (1/G₁ + 1/G₂)/2, a formula that takes the arriving electrons' directions to be randomised. 1 fΩ m² is 10⁻¹⁵ Ω m².", "adhesion": "The work of separation is the least that was found for a cut at the join, with the foreign atoms free to take any place on either face, so a fast crack may need more. The leads' atoms only relax after each such move, though that can rebuild a face. None comes from or goes to the bulk on parting, so the faces keep any vacancies of the join. The potentials relaxed 689 partings, and r²SCAN their best 6. Those came from two independent searches, whose works agreed within 0.01 J/m². They tried other places for the foreign atoms only in cuts that ran among them or within about a plane of the nearest, though then from any depth, and only relaxed the other cuts. Each half keeps the stack's plane lattice, and was shaken and relaxed by r²SCAN, with no other search for reconstructions. The energies are single points with 30 k-points and 0.15 eV of smearing, extrapolated to none, each with a search for lower electronic states, which tries other magnetic orders in r²SCAN only. PBEsol and RPBE use r²SCAN's structures, scaled evenly to their own mean volume of the two leads."}, "checks_and_errors": {"resistance": "This method missed its lab check. On sharp joins of 27 pairs of elemental metals, the main method differed from the resistances measured in cold, mostly sputtered multilayers by a factor of 1.8 on average, with 16 too high, and several off by over threefold. A magnet counted by a quarter of the sum of its two spins' resistances. Without the 4 pairs that mix most in those samples the mean factor was 1.6. Where two pairs' measurements differ by over 75%, it ordered them rightly 83% of the time. Through a layer of h-BN it was many orders of magnitude under the one measurement, whose transferred sheet may not have been in clean contact. We found no usable measurement for a conducting liner, a residue or a compound's join. As a second code, SIESTA with TBtrans repeated 88 of our smaller junctions in PBEsol, on the same structures and by the same formula. Of those, 53 had a liner or residue, and 81 were drawn at random. It gave no result on 2 more. It hadn't finished 2 more. Our DFT code's whole resistance differed from SIESTA's by a median 1.9%, and by at most 17%.", "adhesion": "Works of adhesion missed our lab check, on 12 similar pairs, nearly all with Cu. Clean cells at 0 K differed from the measurements, most of which were made hot, by 99% of their size on average (10 too high).", "our_tests_of_these_stacks": "In 12 stacks, longer leads with refined k-points moved the resistance by under 4%, but by 9% through graphene. In eight, denser k-points moved the work by under 1%. The structure is far less sure. Nearly tied forms have differed twofold in resistance. In ten such joins a repeat of 1.6 to 2 times the area, with nearly the same amount, changed the resistance by a median 11% and by up to 33%. It changed the work by a median 11% and by up to 43%, except that the weakest join's doubled. Those changes include any misses of the searches. In 12 drawn at random, a search of twice the effort from another seed ended over 0.01 J/m² lower twice and higher twice, by up to 0.09 J/m² (about 4% of a typical work). ", "limits": "A join with foreign atoms is in the lowest form that was found with the conductors' faces free to rearrange, and not as a process would leave it. Leads of one conductor are aligned or twinned, so their clean join has no ordinary grain boundary and little or no resistance, whereas two conductors' has its own. The repeat is too small for wide islands. Semilocal functionals can make an oxide or a halide conduct too well."}, "layers_in_r²SCAN": {"lower NiSi": {"crystal": "MnP type", "axes_of_its_indices_A": [5.1, 3.3, 5.6], "surface_cells": 2, "principal_strains_in_the_plane_percent": [0.0, 0.0], "strain_along_the_normal_percent": 0.0}, "N": {"atoms": {"N": 4}, "atoms_per_nm2": 7.0, "range_of_their_heights_A": 0.0}, "upper NiSi": {"crystal": "MnP type", "axes_of_its_indices_A": [5.1, 3.3, 5.6], "surface_cells": 2, "principal_strains_in_the_plane_percent": [0.0, 0.0], "strain_along_the_normal_percent": 0.0, "least_angle_between_its_closest_rows_and_those_of_the_crystal_below_deg": 0}, "the_conductor's_atoms_at_the_join_beyond_two_perfect_faces": 0}, "resistance": {"by_method": {"r²SCAN": {"specific_resistance_fOhm_m2": 2.37, "conductance_per_fOhm_m2": 0.2401, "perfect_crystal's_ballistic_conductance_per_fOhm_m2": 0.557, "percent_of_channels_reflected": 56.9, "change_in_the_resistance_on_every_other_k_point_percent": 3.5}, "PBEsol": {"specific_resistance_fOhm_m2": 2.24, "conductance_per_fOhm_m2": 0.2504, "perfect_crystal's_ballistic_conductance_per_fOhm_m2": 0.569, "percent_of_channels_reflected": 56.0, "change_in_the_resistance_on_every_other_k_point_percent": 1.4}, "LAK": {"specific_resistance_fOhm_m2": 2.46, "conductance_per_fOhm_m2": 0.2345, "perfect_crystal's_ballistic_conductance_per_fOhm_m2": 0.554, "percent_of_channels_reflected": 57.7, "change_in_the_resistance_on_every_other_k_point_percent": 3.4}}, "range_across_methods_as_percent_of_their_mean": 9.4, "what_it_adds_to_a_via_of_10_by_10_nm_in_r²SCAN_ohm": 23.7}, "adhesion": {"the weakest cut": {"work_of_separation_J_m2": {"r²SCAN": 2.32, "PBEsol": 2.47, "RPBE": 1.73}, "N_atoms_on_each_half": {"lower": 0, "upper": 4}, "outer_layers_of_each_relaxed_half_ending_at_its_face": {"lower": "4 Ni + 4 Si / 4 Ni + 4 Si / 4 Ni + 4 Si", "upper": "4 Ni + 4 Si / 4 Ni + 4 Si / 4 N + 4 Ni + 4 Si"}, "work_functions_of_the_parted_faces_in_r²SCAN_eV": {"lower half": 4.85, "upper half": 4.65}}}, "other_low_forms": [{"r²SCAN_energy_over_the_given_form_J_m2": 0.025, "r²SCAN_specific_resistance_fOhm_m2": 2.35}, {"r²SCAN_energy_over_the_given_form_J_m2": 0.025, "r²SCAN_specific_resistance_fOhm_m2": 2.35}], "with_copper_for_comparison": {"Cu(111) | about 7.5 N atoms per nm² | Cu(111)": {"specific_resistance_fOhm_m2": {"r²SCAN": 1.45, "PBEsol": 1.42, "LAK": 1.49}, "work_of_separation_J_m2": {"r²SCAN": 2.31, "PBEsol": 2.48, "RPBE": 1.54}, "notes": ["On parting, 9 Cu of the leads moved by over 1 Å (up to 2.1), and the work includes whatever that rebuilding gains."]}}, "bonds_and_charges_in_r²SCAN": {"N": {"its_atoms": {"N": {"atoms": 4, "mean_bader_charge_e": -2.3}}, "their_neighbours": {"N-N": {"shortest_A": 2.7}, "N-Si": {"shortest_A": 1.76, "within_2.18_A": {"for_each_atom": 3.0, "mean_A": 1.77}}, "N-Ni": {"shortest_A": 2.19, "within_2.41_A": {"for_each_atom": 1.0, "mean_A": 2.19}}}, "the_leads'_atoms_that_it_touches_beyond_that_range": {"Si": {"atoms": 8, "mean_bader_charge_e": 1.46}, "Ni": {"atoms": 4, "mean_bader_charge_e": -0.23}}}, "the leads' deeper relaxed planes": {"lower NiSi": {"Si": {"atoms": 12, "mean_bader_charge_e": 0.55}, "Ni": {"atoms": 12, "mean_bader_charge_e": -0.55}}, "upper NiSi": {"Ni": {"atoms": 12, "mean_bader_charge_e": -0.51}, "Si": {"atoms": 12, "mean_bader_charge_e": 0.56}}}, "net_bader_charge_e_per_nm2": {"N": -16.2}}, "notes": ["From the bottom up, the repeat's layers of atoms around the N are 4 Ni + 4 Si / 4 Ni + 4 Si / 4 N + 4 Ni + 4 Si (over 0.8 Å) / 4 Ni + 4 Si / 4 Ni + 4 Si, with 1.6, 2.1, 2.0 and 1.6 Å between their mean heights. The plane there that the fewest bonds between the leads' atoms cross has 9% as many as in the lower crystal, counting a bond as fading from 2.33 to 2.6 Å."], "structure": {"about": "The relaxed slab. Its first 24 atoms and its next 24 are perfect crystal, which the lower and the upper lead continue.", "cell_A": [[7.5598, 0.0, 0.0], [0.6486, 7.5319, 0.0], [0.0, 0.0, 37.0]], "atoms_A": [["Si", 5.684, 3.922, 9.844], ["Si", 1.579, 0.156, 9.844], ["Si", 6.043, 0.783, 9.844], ["Si", 2.587, 4.549, 9.844], ["Ni", 2.607, 2.285, 9.844], ["Ni", 6.711, 6.051, 9.844], ["Ni", 4.482, 7.474, 9.844], ["Ni", 0.377, 3.708, 9.844], ["Si", 4.124, 1.502, 8.172], ["Si", 0.668, 5.268, 8.172], ["Si", 5.132, 5.896, 8.172], ["Si", 1.027, 2.13, 8.172], ["Ni", 6.333, 2.343, 8.172], ["Ni", 2.878, 6.109, 8.172], ["Ni", 0.0, 0.0, 8.172], ["Ni", 4.104, 3.766, 8.172], ["Si", 5.684, 3.922, 6.5], ["Si", 1.579, 0.156, 6.5], ["Si", 6.043, 0.783, 6.5], ["Si", 2.587, 4.549, 6.5], ["Ni", 2.607, 2.285, 6.5], ["Ni", 6.711, 6.051, 6.5], ["Ni", 4.482, 7.474, 6.5], ["Ni", 0.377, 3.708, 6.5], ["Ni", 2.548, 1.345, 25.474], ["Ni", 6.652, 5.111, 25.474], ["Ni", 1.321, 3.688, 25.474], ["Ni", 5.425, 7.454, 25.474], ["Si", 7.679, 7.241, 25.474], ["Si", 3.575, 3.475, 25.474], ["Si", 6.671, 2.848, 25.474], ["Si", 3.216, 6.614, 25.474], ["Ni", 6.381, 1.288, 27.146], ["Ni", 2.925, 5.053, 27.146], ["Ni", 5.154, 3.631, 27.146], ["Ni", 1.699, 7.397, 27.146], ["Si", 1.031, 2.128, 27.146], ["Si", 5.135, 5.894, 27.146], ["Si", 0.671, 5.267, 27.146], ["Si", 4.127, 1.501, 27.146], ["Ni", 2.548, 1.345, 28.818], ["Ni", 6.652, 5.111, 28.818], ["Ni", 1.321, 3.688, 28.818], ["Ni", 5.425, 7.454, 28.818], ["Si", 7.679, 7.241, 28.818], ["Si", 3.575, 3.475, 28.818], ["Si", 6.671, 2.848, 28.818], ["Si", 3.216, 6.614, 28.818], ["Si", 5.762, 3.978, 16.386], ["Si", 1.657, 0.212, 16.386], ["Si", 5.98, 0.708, 16.385], ["Si", 2.525, 4.474, 16.384], ["Ni", 2.636, 2.25, 16.447], ["Ni", 6.741, 6.016, 16.446], ["Ni", 4.513, 7.44, 16.45], ["Ni", 0.409, 3.674, 16.45], ["Si", 4.12, 1.522, 14.886], ["Si", 0.664, 5.288, 14.886], ["Si", 5.112, 5.901, 14.885], ["Si", 1.007, 2.135, 14.885], ["Ni", 6.327, 2.346, 14.827], ["Ni", 2.871, 6.112, 14.827], ["Ni", -0.002, 0.007, 14.828], ["Ni", 4.102, 3.773, 14.828], ["Si", 5.685, 3.933, 13.172], ["Si", 1.581, 0.167, 13.172], ["Si", 6.031, 0.783, 13.172], ["Si", 2.575, 4.549, 13.172], ["Ni", 2.603, 2.279, 13.181], ["Ni", 6.707, 6.045, 13.181], ["Ni", 4.489, 7.477, 13.181], ["Ni", 0.385, 3.711, 13.181], ["Si", 4.122, 1.503, 11.516], ["Si", 0.667, 5.269, 11.516], ["Si", 5.131, 5.898, 11.516], ["Si", 1.027, 2.132, 11.516], ["Ni", 6.331, 2.348, 11.508], ["Ni", 2.875, 6.114, 11.508], ["Ni", -0.003, 0.003, 11.508], ["Ni", 4.101, 3.769, 11.508], ["Ni", 2.548, 1.37, 18.827], ["Ni", 6.652, 5.136, 18.827], ["Ni", 1.3, 3.693, 18.825], ["Ni", 5.405, 7.459, 18.825], ["Si", 7.8, 7.061, 18.564], ["Si", 3.696, 3.295, 18.564], ["Si", 6.848, 2.714, 18.545], ["Si", 3.392, 6.48, 18.545], ["Ni", 6.403, 1.308, 20.546], ["Ni", 2.948, 5.074, 20.546], ["Ni", 5.13, 3.611, 20.551], ["Ni", 1.674, 7.377, 20.551], ["Si", 1.036, 2.136, 20.452], ["Si", 5.14, 5.902, 20.452], ["Si", 0.665, 5.261, 20.453], ["Si", 4.121, 1.495, 20.453], ["Ni", 2.55, 1.351, 22.132], ["Ni", 6.655, 5.117, 22.133], ["Ni", 1.314, 3.686, 22.134], ["Ni", 5.419, 7.452, 22.134], ["Si", 7.666, 7.231, 22.144], ["Si", 3.562, 3.465, 22.144], ["Si", 6.683, 2.857, 22.143], ["Si", 3.227, 6.623, 22.143], ["Ni", 6.381, 1.283, 23.802], ["Ni", 2.926, 5.049, 23.802], ["Ni", 5.158, 3.63, 23.801], ["Ni", 1.702, 7.396, 23.801], ["Si", 1.03, 2.127, 23.803], ["Si", 5.134, 5.893, 23.803], ["Si", 0.672, 5.266, 23.803], ["Si", 4.127, 1.5, 23.803], ["N", 5.355, 3.55, 18.049], ["N", 1.9, 7.315, 18.049], ["N", 2.989, 4.846, 18.046], ["N", 6.445, 1.08, 18.046]]}, "run_times": ["r²SCAN relaxation of a bulk crystal, in our DFT code (8 atoms): 35 s on 8 vCPUs (AMD EPYC).", "r²SCAN relaxation of the bulk crystals on their common plane lattice, in our DFT code (8 atoms): 31 s on 16 vCPUs (AMD EPYC).", "search for the stack's forms with the learned potentials PET-MAD-XS and PET-MAD, 4 runs (116 atoms): 1,025 to 1,803 s each on 16 vCPUs (AMD EPYC).", "r²SCAN relaxation of the stack, in our DFT code, 12 runs (114 to 118 atoms): 183 to 2,214 s each on 16 vCPUs (AMD EPYC, Intel Xeon).", "r²SCAN single point of a strained bulk crystal, in our DFT code (8 atoms): 409 s on 16 vCPUs (Intel Xeon).", "r²SCAN single point, in our DFT code, 3 runs (116 atoms): 45 to 51 s each on one H100.", "search for the weakest cut with the learned potentials PET-MAD-XS and PET-MAD, 2 runs (116 atoms): 314 to 402 s each on 16 vCPUs (AMD EPYC).", "r²SCAN relaxation of one of the parted halves, in our DFT code, 12 runs (56 to 60 atoms): 69 to 297 s each on 16 vCPUs (Intel Xeon).", "r²SCAN single point, in our DFT code, 2 runs (56 to 60 atoms): 488 to 1,140 s each on 16 vCPUs (Intel Xeon).", "PBEsol relaxation of a bulk crystal, in our DFT code (8 atoms): 32 s on 16 vCPUs (AMD EPYC).", "PBEsol single point, in our DFT code, 2 runs (56 to 60 atoms): 272 to 429 s each on 16 vCPUs (Intel Xeon).", "RPBE relaxation of a bulk crystal, in our DFT code (8 atoms): 27 s on 16 vCPUs (AMD EPYC).", "RPBE single point, in our DFT code, 2 runs (56 to 60 atoms): 212 to 736 s each on 16 vCPUs (AMD EPYC, Intel Xeon).", "PBEsol single point, in our DFT code (116 atoms): 25 s on one H100.", "RPBE single point, in our DFT code (116 atoms): 26 s on one H100.", "r²SCAN transmission in our DFT code, 3 runs (212 atoms): 91 to 122 s each on one H100.", "PBEsol transmission in our DFT code (212 atoms): 79 s on one H100.", "LAK transmission in our DFT code (212 atoms): 129 s on one H100."]}